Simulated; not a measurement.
{"formula": "ZnAl2Te4", "space_group": "P-42m", "property": "Pockels effect", "method": {"name": "r²SCAN perturbation theory for χ⁽²⁾, the Raman tensors and the Born charges, and r²SCAN+rVV10 finite displacements for the vibrations at Γ, in a clamped cell at 0 K and at low optical frequency", "program": "The DFT code, with our own scripts for combining those by Veithen, Gonze and Ghosez's formula", "known_error": "In our tests on ten bulk crystals with gaps over 1.5 eV in r²SCAN, a main entry was typically 16% from the measured one and 0.6 to 1.3 times it, but three or four times off against films of AlN and GaN, and other entries were rougher."}, "notes": ["r is in Voigt's notation, with x, y and z along a, b and c. Symmetry gives the entries that aren't listed, and all change sign in the inverted crystal.", "Each largest value is over all polarisations of the light and directions of the field. The field's sense, which isn't given, is the one that makes r positive, and its parts' signs follow that.", "A field E changes the refractive index n by −n³rE/2.", "The values leave out spin–orbit coupling.", "The remaining notes are on the crystal's structure and ground state.", "The gap in r²SCAN+rVV10 is typically 20 to 30% too narrow, by our tests.", "With spin–orbit coupling a gap in r²SCAN+rVV10 is usually too narrow, so it needn't be nearer the real one than the gap without."], "caution": "The crystal's structure or ground state is in some doubt; see the notes after the results.", "values": {"largest_r_pm_per_V": 3.34, "largest_n3r_pm_per_V": 67.4, "largest_n3r_over_the_permittivity_along_the_field_pm_per_V": 6.82, "of_the_largest_r": {"light_polarised": "at θ = 60° from z and φ = 45° from x", "field": "at θ = 45° from z and φ = 45° from x", "electrons_part_pm_per_V": 3.09, "ions_part_pm_per_V": 0.25, "clamped_permittivity_along_the_field": 9.9, "vibrations_that_give_most": [{"frequency_cm-1": 71, "part_pm_per_V": 0.56, "kinetic_energy": "73% on Te and 27% on Zn"}, {"frequency_cm-1": 160, "part_pm_per_V": -0.28, "kinetic_energy": "62% on Zn and 38% on Te"}, {"frequency_cm-1": 83, "part_pm_per_V": 0.27, "kinetic_energy": "92% on Te"}]}, "r_pm_per_V": {"r63": -3.14, "r41": -2.73}, "electrons_parts_pm_per_V": {"r63": -2.72, "r41": -2.7}, "ions_parts_pm_per_V": {"r63": -0.43, "r41": -0.03}, "refractive_indices_for_light_polarised": {"across c": 2.721, "along c": 2.731}}, "structure": {"cell": {"a": 5.91, "c": 6.054}, "sites": [["Zn", "1a", 0, 0, 0], ["Al", "2f", 0.5, 0, 0.5], ["Te", "4n", 0.2668, 0.2668, 0.235]], "relaxed_in": "r²SCAN+rVV10", "starting_structure": "a calculated one from the Alexandria database"}, "ground_state": {"method": "r²SCAN+rVV10", "program": "dft", "energy_above_hull_meV_per_atom": 6, "magnetic_order": "none"}, "notes_on_the_results": {"notes": ["The electrons' response keeps r²SCAN's own gap, which is about 2.0 eV on its k-mesh, though a mesh can miss the band edges. The cell is clamped, as above its acoustic resonances, so the part that a piezoelectric strain adds is left out.", "The product n³r is largest for about the same light and field as r.", "The ratio of n³r to the clamped permittivity along the field is largest for about the same light and field as r.", "The remaining notes are on the crystal's structure and ground state.", "The crystal lies 6 meV per atom above another structure of this formula, a measured one (COD 1537369) in space group I-4."]}, "run_times": {"this_property": ["r²SCAN DFPT Raman tensors and χ⁽²⁾ with their ground state (7 atoms, 4×4×4 k-mesh, 6×6×6 k-mesh for the density and further k-points of its own for the field's response): 96 s on 16 vCPUs (AMD EPYC).", "r²SCAN+rVV10 finite-difference Γ-point phonons with their ground state (7 atoms, 5×5×5 k-mesh): 25 s on 16 vCPUs (AMD EPYC).", "r²SCAN DFPT permittivity and Born charges with their ground state (7 atoms, 5×5×5 k-mesh, further k-points of its own for the field's response): 38 s on 16 vCPUs (Intel Xeon).", "Together these used 42 vCPU-minutes."]}}